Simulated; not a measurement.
{"formula": "Y4NiAu3", "space_group": "Pmm2", "property": "Bader charges", "method": {"name": "r²SCAN, with Bader's analysis of the density", "program": "our DFT code", "known_error": "In our tests on over 100 crystals, our DFT code's and VASP's mean charges of an element differed by 0.01 e in the median, and by about 0.3 e at most, in perchlorates, where our DFT code's match a calculation with all the electrons."}, "notes": ["Sites are numbered by element in the order of the structure's list, and are given only where an element's atoms differ by 0.05 e or more.", "A Bader charge is not an oxidation state: in a salt it's usually smaller, and in an alloy it also counts how the atoms share the space.", "Our own script averages the atoms' charges, and gives any maximum of the density on a bond between two like atoms of a non-metal or metalloid to those atoms.", "Electrons between the atoms, as in an electride, count as an atom's unless the density has a maximum there.", "The values leave out spin–orbit coupling."], "values": {"mean_charges_e": {"Y": 1.67, "Ni": -1.43, "Au": -1.76}, "charges_of_unlike_sites_e": {"Y1": 1.66, "Y2": 1.74, "Y3": 1.68, "Y4": 1.61, "Au1": -1.85, "Au2": -1.7, "Au3": -1.72}, "mean_basin_volumes_Å3": {"Y": 16.3, "Ni": 25.0, "Au": 31.1}}, "structure": {"cell": {"a": 3.764, "b": 4.58, "c": 10.643}, "sites": [["Y", "1a", 0, 0, 0], ["Y", "1b", 0, 0.5, 0.2926], ["Y", "1c", 0.5, 0, 0.5242], ["Y", "1d", 0.5, 0.5, 0.7869], ["Ni", "1a", 0, 0, 0.7304], ["Au", "1b", 0, 0.5, 0.574], ["Au", "1c", 0.5, 0, 0.2399], ["Au", "1d", 0.5, 0.5, 0.0635]], "relaxed_in": "r²SCAN", "starting_structure": "a calculated one from the Alexandria database"}, "ground_state": {"method": "r²SCAN", "program": "our DFT code", "energy_above_hull_meV_per_atom": 13, "magnetic_order": "none"}, "run_times": {"this_property": ["Our DFT code, r²SCAN single point with Bader charges (8 atoms, 480 k-points): 55 s on 4 vCPUs (AMD EPYC)."]}}